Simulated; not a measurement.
{"formula": "Nb7P4", "space_group": "C2/m", "property": "orbital make-up of the electronic states", "method": {"name": "r²SCAN, with Löwdin's projections of the states", "program": "our DFT code", "known_error": "In our tests on 61 crystals, our DFT code and VASP agreed within 0.05 eV on a centre and 1 point on a share nine times in ten, but another choice of orbitals often changes a share by 10 to 60% of itself, and typically moves a centre by 0.1 eV, or by 0.3 for an early metal's d and 0.7 for a metal's p."}, "notes": ["Our DFT code projects the states on free atoms' orbitals, made orthogonal by Löwdin's method, and our own script averages over energy, so counts and shares are approximate.", "A shell's centre is the mean energy of the middle 80% of its filled states, over all its element's atoms, and its marks are the means around their 10% and 90% points. Its count includes its share of the bonds, so a formally empty shell has one too.", "Energies are from the Fermi level, and states are counted down to −17 eV. A shell may have gaps between its marks, so its centre is a mean and needn't be a level. Weight in a distant band can pull a mark far out, and the centre too.", "Densities of states are of both spins, and are converged to about 5%, except beside narrow peaks and in dips. Those at the Fermi level are averaged over about 0.1 eV, so beside a steep edge they take in its tail.", "The rest of the states lies in shells that aren't named, such as most elements' outer s, or in no orbital, as between the atoms. Most metals' empty p shells aren't projected on, so their neighbours' counts and shares take in part of that weight."], "structure": {"cell": {"a": 14.994, "b": 3.451, "c": 13.877, "beta": 104.83}, "sites": [["Nb", "2a", 0, 0, 0], ["Nb", "2d", 0, 0.5, 0.5], ["Nb", "4i", 0.0035, 0, 0.6652], ["Nb", "4i", 0.175, 0, 0.5408], ["Nb", "4i", 0.1951, 0, 0.3119], ["Nb", "4i", 0.2096, 0, 0.8], ["Nb", "4i", 0.3375, 0, 0.0276], ["Nb", "4i", 0.4314, 0, 0.8276], ["P", "4i", 0.0641, 0, 0.8494], ["P", "4i", 0.1741, 0, 0.1123], ["P", "4i", 0.3694, 0, 0.3358], ["P", "4i", 0.3737, 0, 0.602]], "relaxed_in": "r²SCAN", "starting_structure": "a measured one from the Crystallography Open Database"}, "values": {"filled_shells": {"Nb 4d": {"electrons_per_atom": 4.4, "centre_eV": -2.98, "lower_mark_eV": -7.1, "upper_mark_eV": -0.8}, "P 3p": {"electrons_per_atom": 3.5, "centre_eV": -4.99, "lower_mark_eV": -6.6, "upper_mark_eV": -2.8}}, "states_at_the_fermi_level_per_eV_per_atom": 0.53, "mean_states_per_eV_per_atom_in_ranges_from_the_fermi_level": {"−1.5 to 0 eV": 0.44, "−0.3 to 0 eV": 0.48, "0 to 0.3 eV": 0.53, "0 to 1.5 eV": 0.66}, "shares_at_the_fermi_level_percent": {"Nb 4d": 88, "P 3p": 6, "the rest": 6}, "states_at_the_fermi_level_per_eV_per_atom_of_its_element": {"Nb 4d": 0.73, "P 3p": 0.089}}, "ground_state": {"method": "r²SCAN", "program": "our DFT code", "energy_above_hull_meV_per_atom": 0, "magnetic_order": "none"}, "notes_on_the_results": {"notes": ["Within 1.5 eV of the Fermi level the density of states, per eV and atom and averaged over about 0.1 eV, is highest (0.80) at the upper end of that range. Within 1.5 eV of the Fermi level it is lowest (0.30) at −0.70 eV."]}, "run_times": {"this_property": ["Our DFT code, r²SCAN single point with density of states (22 atoms, 363 k-points, 2,000-point k-mesh for the density of states): 2.6 min on 16 vCPUs (AMD EPYC)."]}}